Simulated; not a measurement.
{"formula": "SrRh2Ge", "space_group": "Cmcm", "property": "optical response and colour of a metal", "method": {"name": "r²SCAN", "program": "dft", "known_error": "In our tests on 21 metals, its reflectance near 633 nm missed the measured one by 4 percentage points in the median, but by 19 to 28 in copper, TiN and AuAl₂, and in an earlier test by 38 in VN."}, "notes": ["The spectrum is that of independent particles, without local fields or spin–orbit coupling. The free electrons' damping isn't calculated, but taken as 0.1 eV. The transitions between bands are smeared by 0.1 eV, and their lifetimes, which would smooth peaks and dips, are left out.", "A reflectance is a flat surface's at normal incidence, and the colour is that of its mirror reflection in daylight. They and ε are means over polarisations. The film is free-standing and has that mean ε, and the sunlight is AM1.5G. The sphere is far smaller than the wavelength, and a value for a range is a mean over photon energy. The dip is the lowest clear local minimum from 390 to 750 nm, and its place is only rough.", "The lowest plasmon is taken as the first energy at which ε₁ rises through zero with an ε₂ under 2, or under 5 if that zero is sharp. The strongest peak of energy loss can lie far higher. Over 8 eV ε₁ often grazes zero, so the plasmon can be many eV wide, and another zero could have counted. Its energy hasn't been tested against measurement."], "structure": {"cell": {"a": 4.348, "b": 17.339, "c": 4.204}, "sites": [["Sr", "4c", 0, 0.0966, 0.25], ["Rh", "4c", 0, 0.46, 0.25], ["Rh", "4c", 0, 0.751, 0.25], ["Ge", "4c", 0, 0.3212, 0.25]], "relaxed_in": "r²SCAN", "starting_structure": "a guess, made by putting other elements into another crystal's structure, and relaxing or resizing it with learned potentials"}, "values": {"unscreened_plasma_energy_of_free_electrons_eV": 1.9, "least_unscreened_plasma_energy_over_polarisations_eV": 1.5, "polarisation_of_plasmon_and_onset": "along b", "lowest_plasmon_eV": 12.4, "interband_onset_eV": null, "reflectance_percent": {"450 nm": 44, "550 nm": 47, "633 nm": 50, "650 nm": 51}, "permittivity_at_633_nm": {"ε1": -0.38, "ε2": 15}, "dip_in_reflectance": {"wavelength_nm": 470, "reflectance_percent": 43}, "interband_ε2": {"0.5 eV": 58, "0.75 eV": 46, "1 eV": 39, "1.25 eV": 29, "1.5 eV": 21, "2 eV": 14, "3 eV": 13, "5 eV": 4.8}, "plasmonic_quality_−ε1/ε2_at_633_nm": 0.03, "colour_CIELAB": {"L*": 74, "a*": 2, "b*": 3, "C*": 3}, "sunlight_absorbed_by_an_opaque_piece_percent": 46, "daylight_through_a_10_nm_film_percent": 33, "width_of_hyperbolic_range_eV": 0.0, "absorption_of_a_small_sphere_in_water_um2_per_um3": {"400 to 700 nm": 17, "700 to 1350 nm": 5.4}, "mean_interband_ε2_from_800_to_2500_nm": 37}, "ground_state": {"method": "r²SCAN", "program": "dft", "energy_above_hull_meV_per_atom": 0, "magnetic_order": "none"}, "notes_on_the_results": {"notes": ["The free electrons' plasma energy is 1.90 eV (1.5 along a, 2.1 along b and 2.0 along c). The plasmon is given for light polarised along b, where the crystal conducts best. That polarisation's ε₁ first rises through zero at 0.17 eV, but with an ε₂ of 204 that is too damped to count as a plasmon. The lowest zero that is sharp, or has little loss, is the plasmon at 12.40 eV.", "For light polarised along b, the ε₂ of the transitions between bands is already over 1 at 0.3 eV, the lowest energy that is looked at, so no onset is given. A clear window, in which it stays under 1 just above the plasmon, is looked for only where the plasmon lies under 5 eV.", "At 633 nm, by axis, ε is 5.9 + 14i along a, −4.7 + 16i along b and −2.3 + 14i along c. Depending on the polarisation, it reflects 43% along a, 57% along b and 51% along c, a contrast of 14 points.", "The absorption of a small sphere of it in water has no strong, clear peak between 0.5 and 5 eV, but rises to 91 μm² per μm³ by 5 eV. The sphere's plasmon needs ε₁ near −3.5 and a small ε₂.", "From 0.83 eV to 3.36 eV, ε₁ is negative for one polarisation and positive for another, and that is the widest of several such stretches. But to count as hyperbolic it has to be larger in size than ε₂ in both, and no such range is 0.05 eV wide. Within that stretch it comes nearest at 1.44 eV, where ε is 9.0 + 17i along a, −13 + 26i along b and −5.6 + 22i along c."]}, "run_times": {"this_property": ["r²SCAN single point with independent-particle optics (8 atoms, 384 k-points, 192-point k-mesh for the optics, 135 bands, k·p interpolation between the k-points): 1.8 min on 4 vCPUs (AMD EPYC)."]}}